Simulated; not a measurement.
{"formula": "SnGeS4", "space_group": "C2/m", "property": "orbital make-up of the electronic states", "method": {"name": "r²SCAN+rVV10, with Löwdin's projections of the states", "program": "our DFT code", "known_error": "In our tests on 61 crystals, our DFT code and VASP agreed within 0.05 eV on a centre and 1 point on a share nine times in ten, but another choice of orbitals often changes a share by 10 to 60% of itself, and typically moves a centre by 0.1 eV, or by 0.3 for an early metal's d and 0.7 for a metal's p."}, "notes": ["Our DFT code projects the states on free atoms' orbitals, made orthogonal by Löwdin's method, and our own script averages over energy, so counts and shares are approximate.", "A shell's centre is the mean energy of the middle 80% of its filled states, over all its element's atoms, and its marks are the means around their 10% and 90% points. Its count includes its share of the bonds, so a formally empty shell has one too.", "Energies are from the valence-band top, and states are counted down to −17 eV. A shell may have gaps between its marks, so its centre is a mean and needn't be a level. Weight in a distant band can pull a mark far out, and the centre too.", "The shares of the highest filled and the lowest empty state are means over any states that are degenerate with them. Those within 0.3 eV can differ, since a flatter band nearby can outweigh that state.", "The rest of the states lies in shells that aren't named, such as most elements' outer s, or in no orbital, as between the atoms.", "These states are calculated without spin–orbit coupling, which would split Sn 5p.", "The remaining notes are on the crystal's structure and ground state.", "The gap in r²SCAN+rVV10 is typically 20 to 30% too narrow, by our tests."], "structure": {"cell": {"a": 13.378, "b": 3.539, "c": 6.142, "beta": 117.66}, "sites": [["Sn", "2a", 0, 0, 0], ["Ge", "2d", 0, 0.5, 0.5], ["S", "4i", 0.119, 0, 0.467], ["S", "4i", 0.3789, 0, 0.0609]], "relaxed_in": "r²SCAN+rVV10", "starting_structure": "a calculated one from the Alexandria database"}, "values": {"filled_shells": {"Sn 5s": {"electrons_per_atom": 1.2, "centre_eV": -7.74, "lower_mark_eV": -13.8, "upper_mark_eV": -5.0}, "Sn 5p": {"electrons_per_atom": 2.0, "centre_eV": null, "lower_mark_eV": null, "upper_mark_eV": -1.7}, "Ge 4s": {"electrons_per_atom": 1.2, "centre_eV": -8.91, "lower_mark_eV": -14.3, "upper_mark_eV": -6.0}, "Ge 4p": {"electrons_per_atom": 2.2, "centre_eV": null, "lower_mark_eV": null, "upper_mark_eV": -2.0}, "S 3p": {"electrons_per_atom": 4.5, "centre_eV": -2.12, "lower_mark_eV": -5.6, "upper_mark_eV": -0.4}}, "shares_within_0.3_eV_of_the_valence_band_top_percent": {"S 3p": 97, "the rest": 2}, "shares_within_0.3_eV_of_the_conduction_band_bottom_percent": {"S 3p": 55, "Ge 4s": 29, "Sn 5s": 5, "Ge 4p": 1, "the rest": 9}, "shares_of_the_highest_filled_state_percent": {"S 3p": 98, "the rest": 2}, "shares_of_the_lowest_empty_state_percent": {"S 3p": 56, "Ge 4s": 34, "the rest": 10}}, "ground_state": {"method": "r²SCAN+rVV10", "program": "our DFT code", "energy_above_hull_meV_per_atom": 82, "magnetic_order": "none"}, "notes_on_the_results": {"notes": ["Part of Sn 5p lies far down, among the s bands, which pull its lower mark down to −13.2 eV, and can pull its centre too, which comes out at −5.88 eV, so neither is given as a value.", "Part of Ge 4p lies far down, among the s bands, which pull its lower mark down to −12.9 eV, and can pull its centre too, which comes out at −5.84 eV, so neither is given as a value."]}, "run_times": {"this_property": ["Our DFT code, r²SCAN+rVV10 single point with density of states (6 atoms, 320 k-points, 2,560-point k-mesh for the density of states): 18 s on 16 vCPUs (AMD EPYC)."]}}